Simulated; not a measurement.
{"formula": "Hf2Ni5Cu2", "space_group": "C2/m", "property": "orbital make-up of the electronic states", "method": {"name": "r²SCAN, with Löwdin's projections of the states", "program": "our DFT code", "known_error": "In our tests on 61 crystals, our DFT code and VASP agreed within 0.05 eV on a centre and 1 point on a share nine times in ten, but another choice of orbitals often changes a share by 10 to 60% of itself, and typically moves a centre by 0.1 eV, or by 0.3 for an early metal's d and 0.7 for a metal's p."}, "notes": ["Our DFT code projects the states on free atoms' orbitals, made orthogonal by Löwdin's method, and our own script averages over energy, so counts and shares are approximate.", "A shell's centre is the mean energy of the middle 80% of its filled states, over all its element's atoms, and its marks are the means around their 10% and 90% points. Its count includes its share of the bonds, so a formally empty shell has one too.", "Energies are from the Fermi level, and states are counted down to −12 eV, or −17 for Hf 5d. A shell may have gaps between its marks, so its centre is a mean and needn't be a level. Weight in a distant band can pull a mark far out, and the centre too.", "Densities of states are of both spins, and are converged to about 5%, except beside narrow peaks and in dips. Those at the Fermi level are averaged over about 0.1 eV, so beside a steep edge they take in its tail.", "The rest of the states lies in shells that aren't named, such as most elements' outer s, or in no orbital, as between the atoms. Most metals' empty p shells aren't projected on, so their neighbours' counts and shares take in part of that weight.", "These states are calculated without spin–orbit coupling, which would split Hf 5d."], "values": {"filled_shells": {"Hf 5d": {"electrons_per_atom": 3.2, "centre_eV": -2.8, "lower_mark_eV": -5.2, "upper_mark_eV": -0.6}, "Ni 3d": {"electrons_per_atom": 8.9, "centre_eV": -1.86, "lower_mark_eV": -3.6, "upper_mark_eV": -0.6}, "Cu 3d": {"electrons_per_atom": 9.7, "centre_eV": -3.56, "lower_mark_eV": -4.8, "upper_mark_eV": -1.7}}, "states_at_the_fermi_level_per_eV_per_atom": 0.55, "mean_states_per_eV_per_atom_in_ranges_from_the_fermi_level": {"−1.5 to 0 eV": 1.64, "−0.3 to 0 eV": 0.68, "0 to 0.3 eV": 0.53, "0 to 1.5 eV": 0.52}, "shares_at_the_fermi_level_percent": {"Ni 3d": 47, "Hf 5d": 24, "Cu 3d": 7, "the rest": 22}, "states_at_the_fermi_level_per_eV_per_atom_of_its_element": {"Hf 5d": 0.6, "Ni 3d": 0.47, "Cu 3d": 0.17}}, "structure": {"cell": {"a": 4.599, "b": 8.256, "c": 6.317, "beta": 107.22}, "sites": [["Hf", "4i", 0.38, 0, 0.7187], ["Ni", "2a", 0, 0, 0], ["Ni", "8j", 0.1408, 0.1625, 0.347], ["Cu", "4e", 0.25, 0.25, 0]], "relaxed_in": "r²SCAN", "starting_structure": "a calculated one, made by putting other elements into a structure from the Materials Project or the Crystallography Open Database and relaxing it with the learned potential PET-OMat"}, "ground_state": {"method": "r²SCAN", "program": "our DFT code", "energy_above_hull_meV_per_atom": 40, "magnetic_order": "none"}, "notes_on_the_results": {"notes": ["Within 1.5 eV of the Fermi level the density of states, per eV and atom and averaged over about 0.1 eV, is highest (2.42) at −1.10 eV. Within 1.5 eV of the Fermi level it is lowest (0.36) at the upper end of that range."]}, "run_times": {"this_property": ["Our DFT code, r²SCAN single point with density of states (9 atoms, 486 k-points, 3,179-point k-mesh for the density of states): 49 s on 16 vCPUs (AMD EPYC)."]}}